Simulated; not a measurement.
{"formula": "BiGeTe3", "space_group": "P-31m", "property": "band gap under pressure", "method": {"name": "r²SCAN+rVV10, from cells of slightly less and more volume with the shape and atoms relaxed, at 0 K", "program": "dft", "known_error": "In our tests of r²SCAN on nine mostly stiff crystals without moments, the gap's dE/d ln V was on average 1.0 eV from the measured one and its dE/dP 7 meV per GPa, though a soft crystal's error per GPa can be many times that."}, "notes": ["Its molecules, chains or layers are only weakly bound to one another, so the modulus, and any slope per GPa, is rough.", "The remaining notes are on the crystal's structure and ground state.", "Without spin–orbit coupling, the gap in r²SCAN+rVV10 of a compound of Pb, Bi or Po can be far wider than the real one, as it is in PbTe and Bi₂Te₃.", "With spin–orbit coupling a gap in r²SCAN+rVV10 is usually too narrow, so it needn't be nearer the real one than the gap without."], "caution": "Some of these results are doubtful; see the notes after them.", "values": {"gap_slope_with_pressure_meV_per_GPa": -265, "gap_slope_with_log_volume_eV": 5.65, "least_direct_gap_slope_with_log_volume_eV": 4.09, "hydrostatic_bulk_modulus_GPa": 21.3}, "structure": {"cell": {"a": 7.359, "c": 7.258}, "sites": [["Bi", "2c", "1/3", "2/3", 0], ["Ge", "2e", 0, 0, 0.1661], ["Te", "6k", 0.3349, 0, 0.277]], "relaxed_in": "r²SCAN+rVV10", "starting_structure": "a calculated one, made by putting other elements into a structure from the Materials Project or the Crystallography Open Database and relaxing it with the learned potential PET-OMat"}, "ground_state": {"method": "r²SCAN+rVV10", "program": "dft", "energy_above_hull_meV_per_atom": 0, "band_gap_eV": 0.49, "band_gap_with_spin_orbit_eV": 0.0, "magnetic_order": "none"}, "notes_on_the_results": {"notes": ["With 2% less and more volume (steps of 0.02 in ln V), and the shape and atoms relaxed, the pressure changes by +0.47 and −0.38 GPa, which is a bulk modulus of 21.3 GPa. Each 1% of volume changes a by 0.15% and c by 0.69%.", "The r²SCAN+rVV10 gap changes by −113 meV when squeezed and by +113 meV when stretched, so dE/d ln V is 5.65 eV and dE/dP is −265.4 meV per GPa.", "The least direct gap changes by −84 meV when squeezed and by +79 meV when stretched, so its dE/d ln V is 4.09 eV and its dE/dP is −192.2 meV per GPa.", "Spin–orbit coupling closes the gap in r²SCAN+rVV10, so these values, which leave it out, may be far off."]}, "run_times": {"this_property": ["r²SCAN+rVV10 relaxation in a fixed cell, 5 runs (10 atoms, 5×5×5 k-mesh): from 14 s (2 steps) to 32 s (3 steps) on 16 vCPUs, summing to 2.1 min.", "r²SCAN+rVV10 single point with band energies, 3 runs (10 atoms, 81 k-points): from 16 s to 20 s (both of those: bands at 15 k-points) on 4 vCPUs (AMD EPYC), summing to 54 s.", "Together these used 38 vCPU-minutes."]}}